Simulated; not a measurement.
{"formula": "Ga2MoO6", "space_group": "P4_2/mnm", "property": "Seebeck coefficient against doping and temperature", "of": {"carriers": "electrons"}, "method": {"name": "Boltzmann equation at a constant relaxation time, on HSE06's bands with spin–orbit coupling, as our own script fitted them to its levels and r²SCAN's", "program": "The DFT code and BoltzTraP2 26.3.1", "known_error": "In our only tests with gaps over 1 eV in r²SCAN, on three oxides and TiCoSb, whose gaps reach 2.2 eV, it fell short of all 14 measured coefficients, typically by a third. Our checks add no k-points between the lines that a note describes, so a value can occasionally be off by several times what they show, above all where many bands cross near an edge, as in a supercell."}, "notes": ["Each mass is that of one parabolic band with as many electrons and the same conductivity or Seebeck coefficient.", "The values without an axis are for grains of all orientations side by side.", "While one sign of carrier conducts, the coefficient depends on how the relaxation time changes with energy, and not on its length. The second set of values has scattering in proportion to the density of states, which in doped crystals missed measurements by more, nearly always falling short, and sometimes had the wrong sign.", "The highest power factor is sought among the dopings of 10¹⁷ to 10²¹ per cm³ that give the coefficient the carriers' own sign, and leave the Fermi level within 0.5 eV of the gap.", "Doping only moves the Fermi level in the static crystal's bands, which is crude at 10²¹ per cm³. Phonon drag and polarons are left out, and whether the crystal can be so doped or so heated isn't calculated."], "values": {"net_doping_per_cm3": [1e+18, 1e+19, 1e+20, 1e+21], "seebeck_coefficient_microvolt_per_K": {"300 K": [-468, -273, -106, -29], "600 K": [-561, -364, -179, -58], "900 K": [-618, -421, -230, -86]}, "seebeck_coefficient_with_scattering_by_density_of_states_microvolt_per_K": {"300 K": [-419, -227, -69, null], "600 K": [-506, -309, -127, -15], "900 K": [-557, -359, -170, -27]}, "seebeck_coefficient_by_axis_microvolt_per_K": {"a": {"300 K": [null, -272, -104, -27], "600 K": [-558, -360, -175, -54], "900 K": [-614, -416, -226, -82]}, "c": {"300 K": [-468, -274, -107, -31], "600 K": [-563, -366, -181, -60], "900 K": [-621, -423, -233, -87]}}, "conductivity_over_relaxation_time_1e18_per_ohm_m_s": {"300 K": [0.039, 0.39, 3.7, 28], "600 K": [0.037, 0.37, 3.5, 27], "900 K": [0.034, 0.34, 3.3, 26]}, "conductivity_over_relaxation_time_by_axis_1e18_per_ohm_m_s": {"a": {"300 K": [null, 0.22, 2.1, 14], "600 K": [0.02, 0.2, 1.9, 14], "900 K": [0.018, 0.18, 1.7, 13]}, "c": {"300 K": [0.074, 0.74, 7.1, 55], "600 K": [0.07, 0.7, 6.7, 54], "900 K": [0.065, 0.65, 6.3, 51]}}, "undoped_seebeck_coefficient_microvolt_per_K": {"900 K": -519}, "undoped_seebeck_coefficient_with_scattering_by_density_of_states_microvolt_per_K": {"900 K": -914}, "undoped_seebeck_coefficient_by_axis_microvolt_per_K": {"a": {"900 K": null}, "c": {"900 K": -922}}, "undoped_conductivity_over_relaxation_time_1e18_per_ohm_m_s": {"900 K": 2.3e-05}, "undoped_conductivity_over_relaxation_time_by_axis_1e18_per_ohm_m_s": {"a": {"900 K": 1.6e-05}, "c": {"900 K": 3.7e-05}}, "undoped_carriers_of_each_sign_per_cm3": {"900 K": 490000000000000.0}, "fermi_level_above_the_conduction_band_bottom_eV": {"300 K": [-0.07, -0.01, 0.09, 0.36], "600 K": [-0.21, -0.09, 0.06, 0.35], "900 K": [-0.36, -0.18, 0.01, 0.33]}, "conductivity_mass_in_electron_masses": {"300 K": [0.71, 0.72, 0.75, 1.0], "600 K": [0.77, 0.77, 0.8, 1.0], "900 K": [0.83, 0.84, 0.86, 1.1]}, "seebeck_mass_in_electron_masses": {"300 K": [0.82, 0.82, 0.83, 0.97], "600 K": [0.84, 0.84, 0.86, 0.99], "900 K": [0.88, 0.88, 0.89, 1.0]}, "highest_power_factor_over_relaxation_time_1e10_W_per_m_K2_s": {"300 K": 4.3, "600 K": 12, "900 K": 21}, "doping_at_that_power_factor_per_cm3": {"300 K": 6e+19, "600 K": 2e+20, "900 K": 4e+20}, "seebeck_coefficient_at_that_power_factor_microvolt_per_K": {"300 K": -137, "600 K": -135, "900 K": -138}, "gap_of_these_bands_eV": 2.0}, "structure": {"cell": {"a": 4.58, "c": 8.853}, "sites": [["Ga", "4e", 0, 0, 0.3364], ["Mo", "2a", 0, 0, 0], ["O", "4f", 0.2986, 0.2986, 0], ["O", "8j", 0.3041, 0.3041, 0.3393]], "relaxed_in": "r²SCAN", "starting_structure": "a calculated one from the Alexandria database"}, "ground_state": {"method": "r²SCAN", "program": "dft", "energy_above_hull_meV_per_atom": 72, "magnetic_order": "none"}, "notes_on_the_results": {"notes": ["The bands are r²SCAN's, corrected by a fit to HSE06's own levels at 36 k-points. Near the edges the fit misses a point that is left out of it by about 2 meV, on average.", "The bands have a gap of 2.00 eV, against a gap of 1.01 eV in r²SCAN with spin–orbit coupling.", "Within 0.3 eV of their bottom, the conduction bands have minima at Γ (one valley).", "The sums count the calculated bands' states within 1.2 eV of the band edges, with BoltzTraP2's limit on the Fermi function's argument (fd._FD_XMAX) set to 60. For the second set, our script finds the mean squared velocity at each energy in bins of 0.005 meV, on up to eight randomly shifted k-meshes.", "BoltzTraP2 interpolated the bands from 258 k-points that symmetry leaves distinct, and misses further points near the edges by about 1 meV. The crystal's lattice planes lie up to 8.9 Å apart, so each k-point near a band edge was put on a line of 12 across the zone, at right angles to those planes. As a check, the sums were repeated with lines of half as many, and with a Fourier series that is smoother from one line to the next, each time with other random shifts. That changes the given tables of Seebeck coefficients and conductivities by 5% or less, with a coefficient's size taken as at least 86 μV/K and at most 500. Any that it changes by over 5%, or doesn't give, is null, as is an axis's coefficient wherever its conductivity is. So is any mass or power factor that rests on one, or itself changes by over 10%, or whose best doping isn't settled.", "The undoped values hang on the gap, and the coefficient above all on the assumption that electrons and holes have the same relaxation time. At 900 K they hold only for a perfect crystal, since a real one's defects can outnumber so few carriers. At 300 and 600 K so few carriers cross the gap that they aren't given.", "The remaining notes are on the crystal's structure and ground state.", "At its size, the gap in r²SCAN is typically 20 to 40% too narrow, by our tests, and can be under half the real one."]}, "run_times": {"this_property": ["r²SCAN+SOC single point with band energies, 4 runs (18 atoms, 75 k-points): from 9 s (bands at 6 k-points) to 22 s (bands at 55 k-points) on 16 vCPUs (AMD EPYC), summing to 62 s.", "Gaussian-process model of a hybrid's correction to the bands, 3 runs: 1 to 2 s each on 4 vCPUs (AMD EPYC), summing to 5 s.", "HSE06+SOC single point with band energies, 2 runs (18 atoms, 18 k-points, light settings): 68 s (bands at 12 k-points) and 1.8 min (bands at 18 k-points) on 16 vCPUs (AMD EPYC).", "r²SCAN+SOC single point with band energies, 2 runs (18 atoms, 75 k-points, bands at 84 k-points): 33 to 75 s each on 16 vCPUs (Intel Xeon).", "BoltzTraP2, band interpolation and Boltzmann transport, 3 runs (18 atoms, 12 bands): from 15 s (190 irreducible k-points) to 19 s (258 irreducible k-points) on 4 vCPUs (AMD EPYC), summing to 50 s.", "BoltzTraP2, band interpolation and search for valleys (18 atoms, 12 bands, 96 irreducible k-points): 3 s on 4 vCPUs (AMD EPYC).", "Together these used 95 vCPU-minutes."]}}